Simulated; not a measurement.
{"formula": "LiBaP", "space_group": "P6_3/mmc", "property": "lattice thermal conductivity", "of": {"temperature_K": 600}, "method": {"name": "the phonons' Boltzmann equation with three-phonon, four-phonon and isotope scattering, and wave-like tunnelling between branches, on forces from r²SCAN+rVV10", "program": "The DFT code, phono3py 4.13 and FourPhonon 1.3, with our own scripts for the force constants", "known_error": "In our test of r²SCAN near 300 K on 7 crystals with such strongly damped phonons, it was typically a factor of 1.4 from the measured value, and mostly too low."}, "notes": ["The crystal is taken as perfectly ordered, and any mixing of its elements on one kind of site, as in a solid solution, would usually lower the conductivity, and greatly if their masses differ widely.", "The conductivity is a mean over directions, for the perfect lattice as it is at 0 K, whether or not that survives to this temperature.", "The force constants were fitted to the forces in 92 randomly displaced supercells, with Born charges found by perturbation theory with r²SCAN.", "The strongest bonds set the cubic forces' share, which says little of a loosely held atom.", "The carriers' medians are weighted by the heat that each mode carries, and that of the free path needn't be the product of the other two. These medians follow whichever modes still carry the heat, so more scattering can raise them.", "Branches are counted from the lowest at each wavevector.", "The phonons' mesh has 2,025 wavevectors, and a listed mode's share of the heat is that of all its equivalent wavevectors together. The modes nearest Γ also stand for the longer waves that the mesh misses, so their shares, and those of the lowest frequencies, depend on the mesh.", "Tunnelling between branches is in the conductivity, and is left out of the shares of the heat and of the medians.", "The grains' walls are taken to scatter every phonon. The values by axis within one grain have the bulk crystal's tunnelling.", "Wavevectors q are in the reciprocal axes of the conventional cell.", "The remaining notes are on the crystal's structure and ground state.", "The gap in r²SCAN+rVV10 is typically 20 to 30% too narrow, by our tests."], "caution": "Some of these results are doubtful; see the notes after them.", "values": {"conductivity_W_per_m_K": 1.7, "conductivity_by_axis_W_per_m_K": {"a": 1.7, "b": 1.7, "c": 1.5}, "isotopically_pure_conductivity_W_per_m_K": 1.7, "conductivity_in_100_nm_grains_W_per_m_K": 1.2, "conductivity_by_axis_within_one_100_nm_grain_W_per_m_K": {"a": 1.3, "b": 1.3, "c": 1.1}, "frequency_below_which_heat_is_carried_in_100_nm_grains_cm-1": {"50%": 53, "90%": 184}, "percent_of_heat_by_the_lowest_three_branches_in_100_nm_grains": 62, "lattice_thermal_diffusivity_mm2_per_s": 1.0, "isochoric_heat_capacity_MJ_per_m3_K": 1.59, "heat_carriers": {"median_free_path_nm": 24, "median_speed_km_per_s": 2.5, "median_lifetime_ps": 8.2, "percent_of_heat_capacity_that_carries_half_the_heat": 0.7}, "frequency_below_which_heat_is_carried_cm-1": {"50%": 44, "90%": 172}, "percent_of_heat_by_frequency_cm-1": {"0 to 20": 15, "20 to 40": 30, "40 to 60": 24, "60 to 80": 10, "80 to 100": 6, "100 to 120": 2, "120 to 140": 1, "140 to 160": 2, "160 to 180": 3, "180 to 200": 4, "over 200": 4}, "percent_of_heat_by_branch": {"1": 23, "2": 20, "3": 29, "4": 2, "5": 8, "6": 5, "7 to 18": 14}, "modes_that_carry_the_most_heat": [{"branch": 3, "at": "q = (1/15, 0, 0)", "equivalent_wavevectors": 6, "frequency_cm-1": 27, "speed_km_per_s": 4.6, "lifetime_ps": 44, "percent_of_heat": 9.4}, {"branch": 1, "at": "q = (1/15, 0, 1/9)", "equivalent_wavevectors": 12, "frequency_cm-1": 19, "speed_km_per_s": 2.5, "lifetime_ps": 43, "percent_of_heat": 4.3}, {"branch": 3, "at": "q = (0, 0, 1/9)", "equivalent_wavevectors": 2, "frequency_cm-1": 19, "speed_km_per_s": 4.4, "lifetime_ps": 78, "percent_of_heat": 3.8}, {"branch": 3, "at": "q = (1/15, 0, 1/9)", "equivalent_wavevectors": 12, "frequency_cm-1": 33, "speed_km_per_s": 4.5, "lifetime_ps": 11, "percent_of_heat": 3.5}, {"branch": 2, "at": "q = (1/15, 0, 1/9)", "equivalent_wavevectors": 12, "frequency_cm-1": 20, "speed_km_per_s": 2.7, "lifetime_ps": 22, "percent_of_heat": 2.7}, {"branch": 3, "at": "q = (1/15, 1/15, 0)", "equivalent_wavevectors": 6, "frequency_cm-1": 45, "speed_km_per_s": 4.2, "lifetime_ps": 20, "percent_of_heat": 2.5}, {"branch": 2, "at": "q = (1/15, 0, 0)", "equivalent_wavevectors": 6, "frequency_cm-1": 17, "speed_km_per_s": 2.8, "lifetime_ps": 30, "percent_of_heat": 2.4}, {"branch": 1, "at": "q = (1/15, 0, 0)", "equivalent_wavevectors": 6, "frequency_cm-1": 16, "speed_km_per_s": 2.8, "lifetime_ps": 28, "percent_of_heat": 2.2}], "heat_capacity_weighted_anharmonic_linewidth_percent_of_frequency": 5.9, "cubic_forces_at_classical_thermal_displacements_percent_of_harmonic": 24, "four_phonon_percent_of_heat_carrying_phonons_scattering": 13, "tunnelling_percent_of_conductivity": 6}, "structure": {"cell": {"a": 4.501, "c": 8.673}, "sites": [["Li", "2c", "1/3", "2/3", 0.25], ["Ba", "2a", 0, 0, 0], ["P", "2d", "1/3", "2/3", 0.75]], "relaxed_in": "r²SCAN+rVV10", "starting_structure": "a calculated one from the Materials Project"}, "ground_state": {"method": "r²SCAN+rVV10", "program": "dft", "energy_above_hull_meV_per_atom": 0, "magnetic_order": "none"}, "notes_on_the_results": {"notes": ["The conductivity would be 15% higher without four-phonon scattering, and unchanged in the relaxation-time approximation.", "Our own correction for the longest sound waves, which phono3py's mesh samples poorly, gives 12% of the conductivity.", "Tunnelling isn't calculated again for the mean values without four-phonon scattering, with one isotope of each element and in grains, but is held at 0.10 W/(m K).", "By the fitted force constants, the lowest optical mode at Γ is 64 cm⁻¹, moving the atoms mostly perpendicular to c, with 100% of its kinetic energy on Ba; and the lowest mode of the waves that double the cell, at A, is 48 cm⁻¹, moving the atoms mostly perpendicular to c, with 90% of its kinetic energy on Ba.", "At 600 K its phonons are strongly damped. Heat then also shifts their frequencies, which is left out, and can change the value by a third or more.", "A separate calculation of its harmonic spectrum, by frozen waves, found no imaginary mode at its own wavevectors."]}, "run_times": {"this_property": ["Drawing of randomly displaced supercells: 1 s on 4 vCPUs (AMD EPYC).", "r²SCAN+rVV10 single point, 58 runs: from 6 s (30 atoms, 8 k-points) to 16 s (30 atoms, 30 k-points) on 16 vCPUs (AMD EPYC), summing to 8.3 min.", "r²SCAN+rVV10 single point, 38 runs: from 10 s (18 atoms, 16 k-points) to 18 s (24 atoms, 12 k-points) on 4 vCPUs (AMD EPYC), summing to 8.5 min.", "r²SCAN DFPT permittivity and Born charges with their ground state (6 atoms, 196 k-points, further k-points of its own for the field's response): 26 s on 4 vCPUs (AMD EPYC).", "phono3py and FourPhonon, phonon Boltzmann transport with three-phonon scattering and randomly sampled four-phonon processes, after a fit of force constants to given forces (6 atoms, 2,025 three-phonon q-points): 2.0 min on 16 vCPUs (AMD EPYC).", "Together these used 3.4 vCPU-hours."]}}